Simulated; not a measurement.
{"formula": "YOsRhSi2", "space_group": "I-4m2", "property": "relaxed structure and formation energy", "method": {"name": "r²SCAN", "program": "our DFT code", "known_error": "On alloys and other crystals with few anions or none in our tests, it missed measured formation enthalpies by 0.05 eV per atom and volumes by 1.5% on average. Its competing phases and elements may have used any of our builds. Put on one zero, their energies agreed within 0.13 meV per atom in nine of ten, but about one magnetic run in fifty ended in another state."}, "notes": ["A learned potential took the relaxation's first steps, and DFT finished it. No distortion of lower symmetry was looked for, except any that an order of spins or orbitals brings, so the crystal may be unstable against one.", "The values with spin–orbit coupling rest on a further run, with no atom moved. All the others leave it out. In our tests on six compounds, our DFT code and VASP differed by 0.01 eV per atom on average in the coupling's effect on the formation energy.", "The hull is built from a list of measured and predicted phases of these elements, in the same method. Most of those were relaxed by a learned potential and then loosely by DFT, which in a few left the potential's cell as it was.", "In our tests the cohesive energies of 22 transition metals missed by 0.4 eV per atom on average, and a compound carries its elements' errors in proportion.", "The states at the Fermi level are averaged over about 0.1 eV.", "The formation energy is relative to hcp Y (ferromagnetic in r²SCAN, unlike the real metal; the moments lower that metal by about 40 meV per Y atom), hcp Os, fcc Rh and diamond Si.", "Our list of phases has no other structure of this formula, so none was compared."], "structure": {"cell": {"a": 4.117, "c": 9.73}, "sites": [["Y", "2a", 0, 0, 0], ["Os", "2c", 0, 0.5, 0.25], ["Rh", "2d", 0, 0.5, 0.75], ["Si", "4e", 0, 0, 0.3727]], "relaxed_in": "r²SCAN", "before_relaxation": {"source": "a calculated one from the Open Quantum Materials Database", "space_group": "I-4m2", "cell": {"a": 4.132, "c": 9.779}, "sites": [["Y", "2a", 0, 0, 0], ["Os", "2c", 0, 0.5, 0.25], ["Rh", "2d", 0, 0.5, 0.75], ["Si", "4e", 0, 0, 0.3739]]}}, "values": {"formation_energy_eV_per_atom": -1.018, "energy_above_hull_meV_per_atom": 0, "cohesive_energy_eV_per_atom": 6.42, "band_gap_eV": 0.0, "states_at_fermi_level_per_eV_per_atom": 0.31, "unenhanced_sommerfeld_coefficient_mJ_per_K2_per_mol_of_atoms": 0.72, "density_g_per_cm3": 8.83, "volume_Å3_per_atom": 16.49, "magnetic_order": "none", "formation_energy_with_spin_orbit_eV_per_atom": -1.008, "band_gap_with_spin_orbit_eV": 0.0, "states_at_fermi_level_with_spin_orbit_per_eV_per_atom": 0.31, "dimensions_of_bonding": 3, "is_polar": false, "nearest_neighbours_Å": {"Os–Si": 2.38, "Rh–Si": 2.38, "Y–Si": 3.16}, "neighbours": {"Y": "8 Si at 3.16 Å, 4 Os at 3.19 Å and 4 Rh at 3.19 Å [2 more Si at 3.63 Å]", "Os": "4 Si at 2.38 Å, 4 Rh at 2.91 Å and 4 Y at 3.19 Å", "Rh": "4 Si at 2.38 Å, 4 Os at 2.91 Å and 4 Y at 3.19 Å", "Si": "2 Os at 2.38 Å, 2 Rh at 2.38 Å, 1 Si at 2.48 Å and 4 Y at 3.16 Å [1 more Y at 3.63 Å]"}, "lowest_mixture_of_other_formulas": [{"formula": "Y2OsRh3Si4", "space_group": "P-4m2", "share_of_atoms": 0.5, "formation_energy_eV_per_atom": -1.104, "structure_is_by_analogy": true}, {"formula": "Y2Os3RhSi4", "space_group": "P-4m2", "share_of_atoms": 0.5, "formation_energy_eV_per_atom": -0.903, "structure_is_by_analogy": true}], "energy_above_that_mixture_meV_per_atom": -15}, "notes_on_the_results": {"notes": ["The relaxed crystal is itself among the listed phases, one from Alexandria.", "No lower state came from starting with parallel or opposed spins."]}, "run_times": {"relaxation_and_ground_state": ["The learned potential PET-MAD, first guess at the structure, which DFT may not use (5 atoms): 9 s on 4 vCPUs (Intel Xeon).", "Our DFT code, r²SCAN single point, 11 runs: from 6 s (5 atoms, 128 k-points, spin-polarised) to 22 s (10 atoms, 216 k-points, spin-polarised, light settings) on 4 vCPUs (Intel Xeon), summing to 1.8 min.", "Our DFT code, r²SCAN single point (10 atoms, 256 k-points, spin-polarised, light settings): 23 s on 16 vCPUs (Intel Xeon).", "Our DFT code, r²SCAN relaxation (5 atoms, 512 k-points, 6 steps): 12 s on 4 vCPUs (Intel Xeon).", "Our DFT code, r²SCAN single point with band energies (5 atoms, 512 k-points, bands at 284 k-points): 18 s on 4 vCPUs (Intel Xeon).", "Our DFT code, r²SCAN single point with density of states (5 atoms, 243 k-points, 1,944-point k-mesh for the density of states): 14 s on 4 vCPUs (Intel Xeon).", "Our DFT code, r²SCAN+SOC single point with density of states (5 atoms, 243 k-points, 1,944-point k-mesh for the density of states): 17 s on 16 vCPUs (Intel Xeon).", "Together these used 21 vCPU-minutes."]}}